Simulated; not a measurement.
{"material": "amorphous Si₆₅N₃₅ at 2.270 g/cm³", "nominal_atomic_percent": {"N": 35.0, "Si": 65.0}, "how_its_cells_were_made": "Learned potentials (NEPs) cooled 6 melts of about 99 atoms (starting temperature 3100 to 3400 K) at 5.5 to 23 K/ps, at the stated density. Of several coolings of each, the amorphous one of lowest energy was annealed by the learned potential PET-MAD. The amorphous ones were 6 from NEP89. VASP, in r²SCAN+rVV10 without spin, then relaxed each glass's atoms at 0 K. Springs hindered gas molecules from forming while it was hot. The density is an input. So fast a quench leaves far more dangling bonds than a real film has, and the composition may really crystallise or unmix.", "cell": "Number 1 of 6. One cell's values scatter about the glass's.", "atoms_in_the_cell": {"N": 34, "Si": 63}, "structure": {"method": "A learned potential's quench, last relaxed in r²SCAN+rVV10 by our DFT code.", "cubic_cell_side_angstrom": 11.799, "positions_angstrom": {"N": [[11.59, 7.36, 8.94], [8.41, 8.14, 5.95], [10.14, 7.77, 2.09], [8.46, 7.76, 8.68], [5.85, 11.41, 8.91], [11.06, 9.67, 7.16], [9.05, 5.54, 6.92], [0.36, 4.97, 10.55], [9.42, 2.52, 7.42], [1.76, 9.26, 8.52], [2.45, 9.18, 11.43], [0.16, 7.54, 11.69], [9.34, 8.58, 11.4], [0.4, 9.7, 1.67], [10.47, 0.17, 8.51], [9.41, 6.14, 4.22], [11.45, 0.13, 3.01], [10.76, 2.53, 9.92], [4.27, 9.31, 9.72], [1.62, 9.22, 5.71], [10.14, 0.21, 5.71], [2.35, 6.87, 9.82], [3.52, 7.57, 7.37], [11.26, 7.15, 6.14], [11.38, 4.64, 7.85], [9.41, 5.12, 9.69], [10.98, 9.5, 4.32], [8.2, 1.07, 9.68], [3.98, 10.3, 6.95], [7.83, 10.1, 10.27], [11.31, 4.43, 2.82], [8.33, 10.55, 7.62], [10.16, 3.49, 5.27], [6.13, 8.82, 7.55]], "Si": [[11.46, 8.6, 2.87], [4.29, 1.79, 2.36], [8.87, 5.55, 11.32], [4.38, 10.96, 5.33], [7.87, 8.85, 7.44], [2.68, 9.12, 7.07], [8.73, 0.12, 1.06], [0.96, 4.07, 0.19], [9.27, 10.31, 11.26], [7.56, 1.75, 4.25], [5.26, 7.32, 7.18], [6.22, 10.14, 3.75], [1.18, 4.96, 2.41], [11.07, 11.07, 9.92], [10.03, 4.08, 6.89], [2.73, 8.57, 9.82], [2.8, 0.34, 1.22], [0.17, 6.31, 7.55], [1.32, 8.52, 0.76], [10.31, 11.17, 4.14], [9.53, 6.79, 5.82], [10.95, 4.25, 9.53], [8.08, 11.5, 3.23], [9.89, 4.49, 3.86], [3.98, 10.13, 11.45], [3.71, 8.1, 3.44], [1.65, 7.22, 2.74], [4.3, 3.51, 5.52], [6.72, 6.57, 11.02], [10.26, 7.4, 0.38], [6.52, 6.89, 1.59], [3.95, 2.41, 9.99], [3.5, 3.93, 3.23], [10.82, 1.05, 1.59], [8.72, 7.19, 2.95], [5.22, 8.98, 1.81], [7.8, 3.69, 2.88], [5.74, 5.14, 3.13], [6.07, 5.68, 8.76], [7.77, 1.66, 11.34], [8.03, 8.36, 10.28], [2.6, 6.26, 8.15], [0.03, 9.13, 8.66], [5.47, 6.9, 4.77], [8.45, 5.98, 8.49], [5.2, 1.45, 4.67], [1.12, 11.06, 2.54], [11.71, 8.85, 5.79], [7.38, 8.28, 4.5], [8.71, 3.53, 0.67], [11.73, 1.32, 10.97], [0.67, 6.66, 10.3], [2.09, 2.07, 11.43], [5.07, 9.97, 8.32], [10.93, 3.33, 1.47], [9.67, 1.65, 8.89], [2.48, 9.96, 4.31], [9.99, 11.03, 7.18], [4.17, 4.26, 8.16], [5.48, 1.98, 0.04], [9.43, 1.9, 5.75], [4.88, 0.25, 10.28], [7.57, 11.3, 9.07]]}}, "density": {"method": "It's an input.", "g_per_cm3": 2.27}, "pressure": {"method": "The static pressure at that density, in r²SCAN+rVV10 by our DFT code.", "known_error": "It was within 1.5 GPa of VASP's in 19 films. It depends on the quench, and isn't a prediction of a deposited film's stress.", "gpa": -5.7}, "thermal_conductivity": {"method": "Calculated by the harmonic theory of Allen and Feldman, in r²SCAN+rVV10 without spin, by our plane-wave PAW DFT code. That relaxed the cell's atoms again at its volume, to 0.003 eV/Å, and found its force constants by perturbation theory, at 500 eV and the k-point (¼, ¼, ¼). They were interpolated to 4×4×4 wavevectors. The long-ranged forces of the Born charges are left out in this cell, where the filled and empty levels at that k-point, which may be a defect's, lie within 0.5 eV, and the levels there are smeared by 0.05 eV. A mode's diffusivity sums its couplings to the others by the heat flux, and we gave that sum's delta function a Gaussian's standard deviation of 1.4 meV, which is four spacings of the lower half of the modes. The modes have Bose–Einstein statistics, and the structure is frozen at every temperature. Anharmonicity, the long free paths of sound waves, any electrons' heat and a film's interfaces are left out.", "known_error": "It failed its check, and can read far too low. For 17 films of silicon nitride, silicon and carbon at room temperature, it gave a median 0.7 of the measured value, and 0.4 to 1.0 for eight in ten. It told them apart no better than one constant does. Hydrogenated silicon came out at a third of the measured value, and a bulk diamond-like carbon at under a tenth. Three carbon films read 0.8 to 1.5 at room temperature, and 0.4 to 0.9 at 100 K.", "cautions": ["Some of these results are doubtful; see the notes after them."], "at_300_k_w_per_m_k": 0.786, "along_x_y_and_z_at_300_k_w_per_m_k": [0.707, 0.82, 0.83], "by_temperature_w_per_m_k": {"100 K": 0.391, "150 K": 0.557, "200 K": 0.665, "250 K": 0.737, "300 K": 0.786, "400 K": 0.845, "500 K": 0.877, "600 K": 0.897}, "notes_on_the_results": {"cautions": ["In this cell, halving or doubling the Gaussian changes the value at 100 K by 15%."]}}, "notes_on_the_results": {"remarks": ["The cells that count have small voids, as 3% of their volume lies over 2.5 Å from any atom."]}, "run_times": ["r²SCAN+rVV10 relaxation, perturbation theory and Allen–Feldman sums in our DFT code (97 atoms): 552 s on 16 vCPUs (AMD EPYC)."]}